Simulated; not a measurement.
{"formula": "Li2LaInO4", "space_group": "I-42m", "property": "effective masses", "method": {"name": "r²SCAN without spin–orbit coupling or phonons, as the bare bands' conductivity masses, averaged over each edge's carriers at 300 K", "program": "The DFT code and BoltzTraP2 26.3.1", "known_error": "We have no test on bands as narrow as its holes', whose masses depend strongly on the functional, and whose real carriers often hop as small polarons, while in our tests the electrons' masses of 12 semiconductors were 8% off HSE06's."}, "notes": ["A carrier's mass is the harmonic mean over directions.", "The distance to the next band is the least at one k-point, among the states within 0.1 eV of the edge.", "Spin–orbit coupling on its heavy atoms can change the masses markedly.", "Coordinates of k are in the reciprocal axes of the conventional cell.", "The remaining notes are on the crystal's structure and ground state.", "The gap in r²SCAN is typically 20 to 30% too narrow, by our tests."], "values": {"electron_mass_mₑ": 0.54, "electron_masses_by_direction_mₑ": {"in the ab plane": 0.66, "along c": 0.4}, "electron_density_of_states_mass_mₑ": 0.55, "effective_density_of_conduction_states_at_300_K_per_cm3": 1e+19, "conduction_bottom_at": "Γ", "distance_to_the_next_conduction_band_eV": 1.73, "hole_mass_mₑ": 3.6, "hole_masses_by_direction_mₑ": {"in the ab plane": 3.6, "along c": 3.7}, "hole_density_of_states_mass_mₑ": 8.6, "effective_density_of_valence_states_at_300_K_per_cm3": 6.3e+20, "valence_top_at": "near k = (0.25, 0, 0)", "distance_to_the_next_valence_band_eV": 0.0}, "structure": {"cell": {"a": 5.404, "c": 6.861}, "sites": [["Li", "4d", 0, 0.5, 0.25], ["La", "2a", 0, 0, 0], ["In", "2b", 0, 0, 0.5], ["O", "8i", 0.2254, 0.2254, 0.3335]], "relaxed_in": "r²SCAN", "starting_structure": "a calculated one from the Alexandria database"}, "ground_state": {"method": "r²SCAN", "program": "dft", "energy_above_hull_meV_per_atom": 49, "magnetic_order": "none"}, "run_times": {"this_property": ["r²SCAN single point with band energies, 5 runs (8 atoms, 5×5×5 k-mesh): from 8 s (bands at 59 k-points) to 19 s (bands at 273 k-points) on 4 vCPUs (Intel Xeon), summing to 63 s.", "r²SCAN single point with band energies, 2 runs (8 atoms, 5×5×5 k-mesh, bands at 320 k-points): 8 s each on 16 vCPUs (Intel Xeon).", "BoltzTraP2, band interpolation and Boltzmann transport (8 atoms, 5 bands, 625 irreducible k-points): 27 s on 4 vCPUs (Intel Xeon).", "Together these used 10 vCPU-minutes."]}}